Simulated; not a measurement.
{"material": "amorphous SiO₂/largely crystalline HfO₂ with an oxide layer of 50% Lu and 50% Sr", "family": "dipole layers between amorphous silica and largely crystalline hafnia", "design": {"dopant": "Sr", "codopant": "Lu", "share": 50}, "added_cations_1e14_per_cm2": {"Lu": 3.63, "Sr": 3.63}, "method": "Learned potentials made this structure. NEP89 quenched the two films, and PET-MAD relaxed them, and then, with every mass set to 25 u, melted the middle of the stack at 5000 K, held it at 3200 K for 4.5 ps, cooled it to 1400 K in 9 ps and then to 100 K, and relaxed it. r²SCAN at 500 eV (PAW, Γ point, dipole correction) then relaxed it for up to 12 steps, towards 0.12 eV/Å. Atoms tagged 0 stayed where the potentials put them, and those tagged 2 moved as one body. The undoped stacks' and crystalline oxides' values were calculated beforehand in the DFT code, with the same PAW files. A threshold shift is the vacuum step of a blank, which is the same stack with a layer of HfO₂, less this stack's.", "check_against_measurements": "This method missed its check: for six elements, differences between mean shifts were 0.32 V off, where 0.25 was allowed and predicting no change gives 0.44. That supports a large change's direction, and not its size. The other quantities are unchecked. No measured shift was compared for Lu. Measured with Sr alone, in other stacks: the most negative of five caps of unknown dose (Kirsch et al., Applied Physics Letters, 2008), whose shifts were 0.25 to 0.6 V in size (Sivasubramani et al., VLSI Symposium 2007).", "limits": "There is no silicon channel, gate metal or fixed charge, and the layer was put at the interface by hand. The potentials have no explicit long-range electrostatics. PET-MAD's energies favour large dipoles more than r²SCAN's do, so it probably exaggerates differences between layers. The slab's free faces can set its gap. The melt's height is fixed by an assumed volume for each oxide, which the added thickness mostly repeats.", "note": "This is one small glass. Its step scatters from glass to glass by 0.6 to 1.2 V, depending on the layer, so only the mean of many is a prediction. A state's shares are as the DFT code divides it among the atoms, and another division would give other shares.", "zero_of_the_shifts": "The blank only adds HfO₂ to HfO₂, which should shift nothing, yet its vacuum step lies 0.26 ± 0.05 V from that of the stack with no layer, for an unknown cause. So the zero of these shifts is unsure by about that much, and those from the blank were mostly more negative than the measured ones.", "threshold_shift_of_all_cells_V": {"mean": -0.801, "standard_error": 0.08, "cells": 128, "mean_from_the_stack_with_no_layer": -0.537}, "r2SCAN": {"vacuum_step_hafnia_less_silica_eV": -0.122, "slab_gap_eV": 3.787, "highest_filled_state_shares": {"O": 0.95, "Si": 0.0, "Hf": 0.05, "Sr": 0.0, "Lu": 0.0}, "lowest_empty_state_shares": {"O": 0.63, "Si": 0.09, "Hf": 0.08, "Sr": 0.15, "Lu": 0.05}, "threshold_shift_V": -0.98, "largest_force_left_eV_per_angstrom": 0.062, "dopants": {"Lu": {"effective_coordination_number": 5.09, "oxygen_bond_angstrom": 2.198, "share_of_its_oxygens_on_Si": 0.26, "share_of_its_oxygens_on_Hf": 0.68}, "Sr": {"effective_coordination_number": 5.11, "oxygen_bond_angstrom": 2.567, "share_of_its_oxygens_on_Si": 0.75, "share_of_its_oxygens_on_Hf": 0.35}}, "Si_O_Si_bridges": 43, "oxygens_on_one_Si": 10, "O_O_bonds": 0}, "structure_from_the_learned_potentials": {"cell_angstrom": [10.5, 10.5, 29.0], "elements": "O Si O Si O O Si Si O Si O Si O O O O Si O O O O Si Si O O O Si O O O O O Si O O O O Si O O O O Si O O Si Si Si O O O Si O O Si O O O O O O Si Si O O O O O Si Si Si Si O O O O O Hf O Hf O Hf O O O O Hf O O O Hf O O O Hf Hf O O O O O Hf O O O Hf O O O O O Hf Hf Hf Hf Hf Hf O O Hf O O O O Hf Hf O Hf O O Hf O Hf O O O O Hf Hf Hf O O O O Sr Lu Sr O O O O O Lu O O O Sr O Sr O Lu Lu", "tags": "110001111000001110101000011001101010100010010100000011001001111111111100121211121111221212211211111221221222122112122122212212122222111122121211111111111111111111", "positions_angstrom": [[2.115, 0.914, 11.69], [6.675, 2.102, 11.048], [5.775, 4.204, 5.499], [0.482, 7.724, 6.142], [7.397, 4.171, 7.508], [3.16, 4.196, 9.99], [5.614, 9.962, 10.957], [2.688, 9.694, 14.54], [6.405, 3.395, 11.978], [7.151, 4.893, 6.062], [1.87, 5.605, 8.377], [2.647, 4.184, 8.388], [4.549, 8.046, 6.4], [10.038, 4.964, 7.373], [6.911, 2.637, 9.574], [6.091, 9.226, 12.285], [6.528, 6.371, 9.723], [0.224, 9.252, 5.598], [7.399, 7.76, 9.774], [6.677, 8.81, 7.513], [3.258, 0.727, 14.417], [1.114, 0.074, 6.05], [10.056, 5.0, 5.742], [2.691, 8.866, 8.303], [0.391, 0.531, 7.418], [9.414, 4.712, 12.096], [9.671, 3.477, 13.044], [0.072, 7.45, 7.717], [1.223, 1.496, 5.269], [10.253, 5.996, 9.912], [1.542, 9.338, 13.325], [8.544, 4.627, 5.238], [2.926, 8.501, 9.875], [0.797, 4.043, 5.262], [10.149, 10.253, 11.882], [3.434, 2.932, 5.553], [6.74, 10.162, 9.76], [5.918, 7.465, 7.031], [4.088, 4.281, 7.652], [10.306, 6.548, 5.26], [3.034, 6.932, 10.279], [8.363, 1.619, 7.603], [0.286, 5.98, 8.398], [10.264, 2.314, 12.093], [2.669, 10.062, 6.103], [6.746, 3.435, 13.611], [9.507, 0.617, 8.226], [7.537, 9.067, 8.858], [5.611, 6.534, 8.323], [2.092, 7.518, 6.09], [8.942, 9.605, 8.33], [4.738, 3.371, 6.456], [7.964, 1.236, 11.592], [9.833, 1.234, 9.689], [7.131, 2.637, 7.993], [1.788, 3.089, 7.515], [7.759, 5.513, 10.368], [5.706, 2.26, 7.226], [6.842, 6.506, 6.094], [5.782, 2.254, 14.115], [5.378, 1.108, 11.24], [9.57, 1.135, 11.26], [3.694, 5.554, 10.843], [4.282, 9.267, 10.352], [3.566, 5.206, 12.385], [5.321, 5.986, 10.745], [3.637, 0.725, 17.716], [1.622, 9.008, 10.675], [1.322, 10.082, 11.847], [9.165, 6.007, 11.146], [1.808, 2.898, 5.878], [3.081, 8.616, 6.738], [8.783, 7.739, 19.206], [1.947, 8.978, 23.758], [1.944, 0.386, 19.904], [5.447, 8.976, 23.754], [5.441, 6.725, 15.788], [9.169, 8.999, 17.474], [3.612, 8.259, 17.371], [3.698, 2.578, 23.32], [0.022, 0.278, 17.798], [3.94, 1.337, 19.583], [5.508, 3.42, 16.607], [1.477, 3.662, 16.528], [3.7, 4.048, 21.929], [7.199, 4.047, 21.938], [5.178, 4.159, 18.368], [1.956, 6.535, 23.703], [5.886, 7.965, 19.059], [0.196, 4.051, 21.942], [7.196, 2.574, 23.325], [7.741, 7.608, 16.745], [3.412, 3.241, 19.124], [8.946, 6.534, 23.71], [1.95, 4.369, 18.402], [0.011, 1.228, 19.576], [3.64, 8.372, 14.538], [3.542, 5.37, 17.524], [5.905, 10.341, 15.771], [1.95, 3.727, 23.75], [7.201, 1.322, 21.739], [3.417, 6.868, 16.105], [3.705, 6.576, 21.744], [0.189, 1.325, 21.744], [1.441, 6.586, 15.304], [5.45, 5.165, 22.226], [0.194, 9.296, 21.945], [7.2, 6.574, 21.748], [7.151, 5.202, 18.04], [3.696, 9.296, 21.938], [8.945, 3.725, 23.758], [9.041, 4.076, 18.456], [0.198, 5.035, 15.753], [3.698, 7.827, 23.331], [0.056, 6.766, 19.598], [0.197, 7.83, 23.338], [8.947, 5.166, 22.234], [5.771, 2.311, 19.114], [5.448, 1.282, 23.69], [7.197, 7.826, 23.334], [3.696, 1.321, 21.739], [8.997, 0.022, 20.172], [7.199, 9.294, 21.94], [5.448, 6.532, 23.704], [7.411, 5.754, 15.985], [0.195, 2.578, 23.328], [8.305, 2.888, 13.755], [5.448, 10.41, 22.221], [0.199, 6.577, 21.753], [8.945, 8.977, 23.762], [1.945, 10.413, 22.227], [5.444, 3.724, 23.751], [7.05, 6.646, 19.65], [0.571, 8.201, 18.3], [0.099, 5.515, 17.896], [9.009, 5.307, 20.072], [1.945, 1.286, 23.695], [8.945, 10.414, 22.228], [7.191, 0.826, 19.525], [1.95, 5.167, 22.228], [9.181, 6.252, 14.988], [8.943, 1.283, 23.701], [8.863, 4.174, 16.447], [5.618, 5.211, 20.099], [0.651, 1.49, 15.708], [5.858, 8.696, 17.115], [7.355, 0.018, 13.99], [7.563, 10.114, 17.954], [0.4, 3.091, 18.967], [9.375, 9.297, 15.387], [9.332, 7.255, 12.155], [8.547, 2.275, 19.046], [4.764, 1.517, 15.928], [0.248, 3.683, 14.212], [5.396, 0.022, 20.112], [1.686, 5.532, 20.017], [5.298, 6.977, 13.175], [6.673, 4.943, 14.167], [3.574, 2.514, 12.459], [1.731, 9.767, 15.843], [2.095, 9.644, 17.924], [10.255, 7.862, 14.075]]}, "structure_after_r2SCAN": {"cell_angstrom": [10.5, 10.5, 29.0], "elements": "O Si O Si O O Si Si O Si O Si O O O O Si O O O O Si Si O O O Si O O O O O Si O O O O Si O O O O Si O O Si Si Si O O O Si O O Si O O O O O O Si Si O O O O O Si Si Si Si O O O O O Hf O Hf O Hf O O O O Hf O O O Hf O O O Hf Hf O O O O O Hf O O O Hf O O O O O Hf Hf Hf Hf Hf Hf O O Hf O O O O Hf Hf O Hf O O Hf O Hf O O O O Hf Hf Hf O O O O Sr Lu Sr O O O O O Lu O O O Sr O Sr O Lu Lu", "tags": "110001111000001110101000011001101010100010010100000011001001111111111100121211121111221212211211111221221222122112122122212212122222111122121211111111111111111111", "positions_angstrom": [[1.956, 0.817, 11.572], [6.574, 2.085, 11.019], [5.775, 4.204, 5.499], [0.482, 7.724, 6.142], [7.397, 4.171, 7.508], [3.149, 4.159, 9.979], [5.571, 9.947, 10.941], [2.416, 9.644, 14.476], [6.258, 3.385, 11.918], [7.151, 4.893, 6.062], [1.87, 5.605, 8.377], [2.647, 4.184, 8.388], [4.549, 8.046, 6.4], [10.038, 4.964, 7.373], [6.864, 2.627, 9.557], [6.041, 9.24, 12.286], [6.509, 6.368, 9.721], [0.224, 9.252, 5.598], [7.397, 7.751, 9.766], [6.677, 8.81, 7.513], [2.927, 0.706, 14.387], [1.114, 0.074, 6.05], [10.056, 5.0, 5.742], [2.691, 8.866, 8.303], [0.391, 0.531, 7.418], [9.313, 4.498, 11.919], [9.481, 3.38, 13.023], [0.072, 7.45, 7.717], [1.223, 1.496, 5.269], [10.248, 5.941, 9.9], [1.329, 9.28, 13.231], [8.544, 4.627, 5.238], [2.904, 8.453, 9.864], [0.797, 4.043, 5.262], [9.997, 10.104, 11.696], [3.434, 2.932, 5.553], [6.7, 10.139, 9.744], [5.918, 7.465, 7.031], [4.088, 4.281, 7.652], [10.306, 6.548, 5.26], [3.041, 6.888, 10.246], [8.363, 1.619, 7.603], [0.286, 5.98, 8.398], [10.128, 2.101, 12.261], [2.669, 10.062, 6.103], [6.517, 3.419, 13.56], [9.507, 0.617, 8.226], [7.537, 9.067, 8.858], [5.611, 6.534, 8.323], [2.092, 7.518, 6.09], [8.942, 9.605, 8.33], [4.738, 3.371, 6.456], [7.851, 1.21, 11.56], [9.787, 1.27, 9.688], [7.131, 2.637, 7.993], [1.788, 3.089, 7.515], [7.736, 5.459, 10.258], [5.706, 2.26, 7.226], [6.842, 6.506, 6.094], [5.53, 2.242, 14.038], [5.277, 1.086, 11.171], [9.454, 1.053, 11.244], [3.688, 5.519, 10.835], [4.246, 9.22, 10.36], [3.502, 5.176, 12.367], [5.31, 5.967, 10.747], [3.214, 0.75, 17.596], [1.556, 8.889, 10.614], [1.166, 9.98, 11.738], [9.12, 5.887, 11.097], [1.808, 2.898, 5.878], [3.081, 8.616, 6.738], [8.419, 7.715, 19.115], [1.558, 8.962, 23.666], [1.577, 0.341, 19.813], [5.058, 8.96, 23.661], [5.144, 6.683, 15.723], [8.824, 8.996, 17.432], [3.299, 8.235, 17.284], [3.309, 2.562, 23.228], [-0.302, 0.263, 17.692], [3.554, 1.315, 19.491], [5.133, 3.452, 16.488], [1.166, 3.624, 16.504], [3.311, 4.032, 21.837], [6.81, 4.031, 21.846], [4.83, 4.131, 18.282], [1.567, 6.519, 23.61], [5.539, 7.942, 18.981], [-0.192, 4.035, 21.849], [6.808, 2.558, 23.232], [7.419, 7.602, 16.658], [3.068, 3.229, 19.088], [8.558, 6.518, 23.617], [1.612, 4.35, 18.373], [-0.36, 1.2, 19.487], [3.406, 8.358, 14.468], [3.193, 5.357, 17.474], [5.581, 10.337, 15.704], [1.562, 3.711, 23.657], [6.812, 1.306, 21.646], [3.128, 6.817, 16.043], [3.316, 6.56, 21.651], [-0.199, 1.309, 21.651], [1.163, 6.554, 15.246], [5.061, 5.149, 22.134], [-0.194, 9.28, 21.852], [6.811, 6.558, 21.655], [6.82, 5.164, 17.954], [3.307, 9.28, 21.845], [8.556, 3.709, 23.665], [8.704, 4.034, 18.384], [-0.103, 5.01, 15.731], [3.31, 7.811, 23.238], [-0.318, 6.743, 19.527], [-0.192, 7.814, 23.245], [8.558, 5.15, 22.141], [5.402, 2.262, 18.96], [5.06, 1.266, 23.598], [6.808, 7.81, 23.242], [3.307, 1.305, 21.646], [8.629, -0.009, 20.071], [6.81, 9.278, 21.847], [5.06, 6.516, 23.611], [7.124, 5.732, 15.936], [-0.193, 2.562, 23.236], [8.078, 2.868, 13.723], [5.059, 10.394, 22.128], [-0.19, 6.561, 21.66], [8.556, 8.961, 23.67], [1.557, 10.397, 22.134], [5.056, 3.708, 23.658], [6.69, 6.614, 19.568], [0.213, 8.182, 18.237], [-0.242, 5.494, 17.83], [8.637, 5.286, 19.982], [1.556, 1.27, 23.602], [8.557, 10.398, 22.135], [6.814, 0.806, 19.441], [1.561, 5.151, 22.135], [8.911, 6.245, 14.961], [8.554, 1.267, 23.608], [8.56, 4.126, 16.378], [5.256, 5.18, 19.998], [0.463, 1.464, 15.614], [5.536, 8.671, 17.035], [7.176, 0.063, 14.058], [7.202, 10.102, 17.867], [0.052, 3.076, 18.931], [9.068, 9.283, 15.33], [9.264, 7.085, 12.15], [8.195, 2.236, 18.957], [4.444, 1.513, 15.866], [0.026, 3.687, 14.185], [5.011, 0.01, 20.012], [1.324, 5.536, 19.952], [5.127, 7.024, 13.181], [6.443, 4.927, 14.104], [3.377, 2.454, 12.378], [1.403, 9.646, 15.734], [1.753, 9.599, 17.839], [10.064, 7.829, 14.094]]}, "run_times": ["melt and quench of 2 cells with the learned potential PET-MAD, 64 runs (162 atoms): 1,963 to 6,374 s each on 4 vCPUs (AMD EPYC, Intel Xeon).", "r²SCAN relaxation, 128 runs (162 atoms): 132 to 959 s each on 16 vCPUs (AMD EPYC, Intel Xeon).", "HSE06 single point, 4 runs (162 atoms): 443 to 1,154 s each on 16 vCPUs (AMD EPYC, Intel Xeon)."]}